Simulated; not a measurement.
{"formula": "BiGaTeO6", "space_group": "P312", "property": "point defect", "of": {"defect": "Sb on Te's site"}, "method": {"name": "r²SCAN supercell at one k-point, searched from several starting structures in PBEsol, corrected for its size, and set against HSE06's band edges", "program": "VASP 6.6.1, with our DFT code for the band edges and the permittivity, and pydefect 0.10.1 for the correction", "known_error": "Twenty-four acceptors' levels were 0.26 eV from measured ones on average, and mostly too deep; formation energies were 0.5 eV off for Schottky and Frenkel pairs, nearly all in halides, and a like calculation of neutral oxygen vacancies was 0.8 eV off."}, "notes": ["Charges from +1 to −1 were calculated, in a supercell of 72 atoms whose images lie 10.0 Å apart. There, at one mean-value k-point, away from Γ, VASP relaxed eight defect structures with PBEsol, and then, with r²SCAN, the best at each charge that the defect held. A relaxation stops, often at its first step in the second functional, once it is predicted to gain under 4 meV more in the first or 8 meV in the second, and that gain is counted. One that runs out of steps may have up to 50 meV left. The size correction (after Kumagai and Oba) uses a static permittivity of 22 to 29 by axis.", "Only the nearest neighbours are listed, so longer bonds may be left out. In such a compound of Bi, HSE06's gap may be too wide as well as too narrow, and the levels' depths err with it. The edges' error also passes into the formation energies of charged states, and of those with a shallow or localised carrier.", "The remaining notes are on the crystal's structure and ground state.", "With spin–orbit coupling a gap in r²SCAN is usually too narrow, so it needn't be nearer the real one than the gap without."], "values": {"host_band_gap_eV": 3.58, "stable_charges": [0, -1], "transition_levels": [{"charges": "0/-1", "above_valence_band_eV": 0.01, "below_conduction_band_eV": 3.57, "kind": "shallow acceptor"}], "formation_energy_with_fermi_level_at_valence_band_top_eV": {"0": 1.77, "-1": 1.78}, "formation_energy_with_fermi_level_in_mid_gap_eV": -0.01, "growth_for_these_energies": {"favours_the_defect": "most", "chemical_potentials_from_elements_at_0_K_eV": {"Sb": -2.82, "Te": -1.34}, "in_equilibrium_with": ["O₂ gas at 1000 K and 1 bar", "solid Ga₂O₃ from the Materials Project", "solid BiSbO₄ from the Materials Project"]}}, "structure": {"cell": {"a": 5.163, "c": 5.01}, "sites": [["Bi", "1a", 0, 0, 0], ["Ga", "1d", "1/3", "2/3", 0.5], ["Te", "1f", "2/3", "1/3", 0.5], ["O", "6l", 0.3741, 0.0073, 0.2854]], "relaxed_in": "r²SCAN", "starting_structure": "a calculated one from the Open Quantum Materials Database"}, "ground_state": {"method": "r²SCAN", "program": "our DFT code", "energy_above_hull_meV_per_atom": 0, "magnetic_order": "none"}, "notes_on_the_results": {"notes": ["Aligned by the mean electrostatic potential, HSE06's valence-band top lies 0.50 eV below r²SCAN's, and its conduction-band bottom 0.27 eV above r²SCAN's, whose gap is 2.81 eV with the supercell's settings. These values leave out spin–orbit coupling, which narrows the ground state's gap by 0.53 eV. Unless it is said below, a deep level stays put while those edges move, so its depth changes by that edge's shift.", "The level (0/−1) is shallow: no deeper state of its hole was found by a search that began in PBEsol, and a hydrogen-like model with a calculated band mass of 0.64 free-electron masses binds it by roughly 0.015 eV.", "At a charge of −1, it has 6 O at 1.98 Å, where Te had 6 O at 1.93 Å.", "O₂ is taken as no richer than at 1000 K and 1 bar, and all else is at 0 K. With the Fermi level less than 1.80 eV below the conduction-band bottom its energy is below zero, so it would form until it had pushed the Fermi level back.", "The remaining notes are on the crystal's structure and ground state.", "Without spin–orbit coupling, a wide gap in r²SCAN of an oxide of Bi is typically within about 10% of the measured edge of absorption."]}, "run_times": {"this_property": ["Our DFT code, r²SCAN single point (9 atoms, 96 k-points): 7 s on 4 vCPUs (AMD EPYC).", "Our DFT code, HSE06 single point with band energies (9 atoms, 96 k-points, bands at 3 k-points): 39 s on 16 vCPUs (AMD EPYC).", "Our DFT code, r²SCAN single point with band energies (9 atoms, 6×6×6 k-mesh, bands at 4 k-points): 10 s on 4 vCPUs (AMD EPYC).", "Our DFT code, r²SCAN DFPT Γ-point phonons, permittivity and Born charges with their ground state (9 atoms, 96 k-points, further k-points of its own for the field's response): 17 s on 16 vCPUs (AMD EPYC).", "pydefect, finite-size charge corrections, 11 runs: 2 to 3 s each on 4 vCPUs, summing to 28 s.", "Its runs, timed or not, include those on the perfect crystal, and any on an element, but not those behind its hull of competing phases."]}}